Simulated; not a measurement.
{"fragment": "MoI3", "formula": "MoI3", "face": "tetragonal MoSi₂(112)", "about": "Part of a network of reactions for the thermal atomic layer deposition of MoSi2 on itself. The slab was cut from the crystal at rev-vdW-DF2's lattice (a = 3.215, c = 7.867 Å), and is 8.3 Å thick, with its lowest 57% of atoms held and Si outermost. In rev-vdW-DF2 it had the lowest surface energy of 19 endings of 9 low-index faces that aren't polar, each in its smallest cell, at chemical potentials midway between those of the film's equilibria with its two neighbouring solids. In rev-vdW-DF2's tests of this slab with Cl, CO and an adatom, a finer k-mesh than the energies' moved an energy of adsorption by up to 0.02 eV (1.8%), a wider cell (where the site was the same) by 0.03 eV (2.3%), and more held layers by 0.09 eV (7.4%), where the percentages are of those energies' mean size. Its outer atoms shift off their symmetric places, in patterns that lie within 0.02 eV a cell of one another. The film is taken to be this form of the crystal, though it may grow in another, or be amorphous.", "method": "Plane-wave PAW DFT. rev-vdW-DF2 made the structures and vibrations, from starts that learned potentials proposed, and r²SCAN+rVV10, optB88-vdW and RPBE are single points on those structures. optB88-vdW is close kin to rev-vdW-DF2, so their agreement shows little, and RPBE has no dispersion, so it binds large fragments too weakly. A star marks what is adsorbed. Each fragment is alone in its cell on a clean face, where a film that grows is crowded and rough. Energies are electronic, with no zero-point energy unless they say so. The slab is Mo24Si60, with its lowest 48 atoms held, in a cell of 1.24 nm² by 25 Å, with a dipole correction. Its k-mesh is 2×2 shifted for structures and 3×3 for energies, which are extrapolated from a Gaussian smearing of 0.2 eV. Each energy had a search for lower electronic states. rev-vdW-DF2's also tested for a magnet, and the other methods have spin only where it found one. Free molecules and solids were relaxed in rev-vdW-DF2 too, in cells and meshes of their own, and each method has one cutoff for them and the slab. Atoms count as bonded within 1.22 times the sum of their covalent radii plus 0.1 Å, and hollows of different stacking aren't told apart. Wavenumbers are with the slab held still, so by the reduced mass the stretch of a bond to one of its atoms is too low, by up to about half where that atom is much the lighter.", "search": "The learned potential PET-MAD relaxed 112 starts, which were made by docking it at random sites. It then tried 64 changes to the lowest. Another learned potential relaxed 144 more starts. DFT relaxed 3 of the proposed structures.", "known_errors": ["Against 9 binding energies of H, O and small molecules on Ru, Rh and Ir, derived from measurements, the mean absolute error was 0.33 eV (29% of the mean size) in rev-vdW-DF2, 0.49 (43%) in r²SCAN+rVV10, 0.33 (29%) in optB88-vdW and 0.29 (25%) in RPBE. In rev-vdW-DF2, all of them were too strong. RPBE's error is mostly that of NH₃ and two alkanes, which it binds too weakly or not at all. In rev-vdW-DF2, 7 differences between them of over 0.2 eV (0.61 on average) were 25% off, and 100% had the right sign. So rev-vdW-DF2 missed our pass mark (0.2 eV and 25%, with differences under 50% off and 85% right in sign). Trends between faces are barely tested. No measured case had a halogen, a precursor or a large ligand, or was on Mo or a compound.", "In all 26 whole reactions that were checked against tabulated enthalpies (of metal halides, carbonyls and RuO₄), all four methods put the way from the gaseous precursor to the film too far uphill, by a mean 1.6 to 1.9 eV a molecule (47% to 57% of the mean size). Their spread doesn't show this error, and how it's shared among the steps is unknown.", "A random 75 early fragments were searched again, about three times as hard and from another seed. In rev-vdW-DF2 that found a state over 0.1 eV lower (3% of a mean formation energy) in 6 of them, by at most 0.8 eV. The larger ones among them had had about 50 to 65 starts on PET-MAD, where later ones have 112."], "first_starts_that_became_something_else_on_PET-MAD": {"MoI2* + I*": 14}, "adsorption_energy_eV": {"reaction": "MoI3(g) → MoI3*", "unpaired_electrons_in_the_gas": 3, "rev-vdW-DF2": -5.58, "r²SCAN+rVV10": -5.51, "optB88-vdW": -5.39, "RPBE": -3.98, "range": "1.60 eV, 31% of their mean size (0.19 eV without RPBE)", "signs": "agree"}, "formation_energy_eV": {"reaction": "Mo(solid) + 3 HI(g) → MoI3* + 1.5 H2(g)", "rev-vdW-DF2": -4.7, "r²SCAN+rVV10": -5.1, "optB88-vdW": -4.8, "RPBE": -3.63, "range": "1.47 eV, 32% of their mean size (0.40 eV without RPBE)", "signs": "agree"}, "desorption": {"about": "Whole, by detailed balance with an ideal gas, assuming that every collision sticks with no barrier, on 15 sites a nm². It may react sooner. The adsorbate's atoms vibrate harmonically on a rigid slab, with imaginary modes and those under 50 cm⁻¹ raised to that, which understates the entropy of what is loosely bound.", "°C": [200, 300, 400], "rev-vdW-DF2_zero_point_change_on_adsorbing_eV": 0.03, "free_energy_of_adsorption_at_10_Pa_eV": {"rev-vdW-DF2": [-4.07, -3.77, -3.47], "r²SCAN+rVV10": [-4.0, -3.7, -3.4], "optB88-vdW": [-3.88, -3.58, -3.28], "RPBE": [-2.47, -2.16, -1.87]}, "log10_rate_constant_per_s": {"rev-vdW-DF2": [-39.8, -29.6, -22.5], "r²SCAN+rVV10": [-39.0, -29.0, -22.0], "optB88-vdW": [-37.7, -27.9, -21.1], "RPBE": [-22.7, -15.5, -10.5], "range": [17.1, 14.1, 12.0], "range_without_RPBE": [2.1, 1.7, 1.4]}}, "in_rev-vdW-DF2": {"bonded": "Mo to 2 Mo and 5 Si; I to 1 Si (×2); I to 2 Si", "bonds_to_the_slab_Å": {"Mo1–Si(s)": [2.49, 2.5, 2.53, 2.54, 2.6], "Mo1–Mo(s)": [3.18, 3.25], "I2–Si(s)": [2.6], "I3–Si(s)": [2.82, 3.11], "I4–Si(s)": [2.61]}, "own_bonds_Å": {"Mo1–I2": 2.98, "Mo1–I3": 3.11, "Mo1–I4": 2.95}, "bader_charge_e": -0.77, "bader_charges_e": {"Mo1": 0.35, "I2": -0.38, "I3": -0.35, "I4": -0.39}, "work_function_eV": {"clean": 4.58, "with_it": 4.92}, "d_band_centre_of_the_bonded_atoms_when_clean_eV": -0.28, "largest_move_of_a_slab_atom_Å": 0.36, "wavenumbers_cm-1": "22 30 36 48 61 73 98 113 117 181 191 230", "poses_and_their_eV_above_it_on_the_structures_mesh": [["Mo to 2 Mo and 5 Si; I to 1 Si (×2); I to 2 Si", 0.0], ["Mo to 2 Mo and 5 Si; I to 2 Si; I to 1 Si (×2)", 0.0]], "structure_Å": "Mo1 0.00 0.00 0.79; I2 -2.26 0.47 2.68; I3 1.15 2.33 2.49; I4 1.00 -2.03 2.69; Si(s) 0.01 -0.07 -1.75; Mo(s) 2.46 -0.85 -1.16; Mo(s) -0.77 2.37 -1.19; Si(s) 1.59 1.46 -0.46; Si(s) -1.59 -1.66 -0.44; Si(s) 0.79 -2.32 0.11; Si(s) -2.28 0.74 0.08; Si(s) 1.10 3.79 0.08"}, "run_times": ["a search for a fragment's poses with the learned potential PET-MAD (88 atoms): 479 s on 16 vCPUs (AMD EPYC).", "relaxations with a learned potential, and not DFT (88 atoms): 25 s on one shared H100.", "rev-vdW-DF2 relaxation of a slab, 4 runs (84 to 88 atoms): 23 to 153 s each on 16 vCPUs (AMD EPYC).", "rev-vdW-DF2 single point on a slab, with a search for lower electronic states, 3 runs (84 to 88 atoms): 16 to 332 s each on 16 vCPUs (AMD EPYC).", "r²SCAN+rVV10 single point on a slab, with a search for lower electronic states, 2 runs (84 to 88 atoms): 92 to 131 s each on 16 vCPUs (AMD EPYC).", "optB88-vdW single point on a slab, with a search for lower electronic states, 2 runs (84 to 88 atoms): 29 to 72 s each on 16 vCPUs (AMD EPYC).", "RPBE single point on a slab, with a search for lower electronic states, 2 runs (84 to 88 atoms): 32 to 41 s each on 16 vCPUs (AMD EPYC).", "rev-vdW-DF2 force constants of an adsorbate by finite differences in the DFT code (88 atoms): 273 s on 16 vCPUs (AMD EPYC)."]}